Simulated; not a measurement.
{"formula": "Sc2Fe3Ru", "space_group": "R-3m", "property": "orbital make-up of the electronic states", "method": {"name": "r²SCAN, with Löwdin's projections of the states", "program": "our DFT code", "known_error": "In our tests on 61 crystals, our DFT code and VASP agreed within 0.05 eV on a centre and 1 point on a share nine times in ten, but another choice of orbitals often changes a share by 10 to 60% of itself, and typically moves a centre by 0.1 eV, or by 0.3 for an early metal's d and 0.7 for a metal's p."}, "notes": ["Our DFT code projects the states on free atoms' orbitals, made orthogonal by Löwdin's method, and our own script averages over energy, so counts and shares are approximate.", "A shell's centre is the mean energy of the middle 80% of its filled states, over all its element's atoms, and its marks are the means around their 10% and 90% points. Its count includes its share of the bonds, so a formally empty shell has one too.", "Energies are from the Fermi level, and states are counted down to −12 eV, or −17 for Sc 3d. A shell may have gaps between its marks, so its centre is a mean and needn't be a level. Weight in a distant band can pull a mark far out, and the centre too.", "Densities of states are of both spins, and are converged to about 5%, except beside narrow peaks and in dips. Those at the Fermi level are averaged over about 0.1 eV, so beside a steep edge they take in its tail.", "The rest of the states lies in shells that aren't named, such as most elements' outer s, or in no orbital, as between the atoms. Most metals' empty p shells aren't projected on, so their neighbours' counts and shares take in part of that weight.", "The d shell of Sc is wide enough to take in part of the neighbours' states, so its weight in the filled states and at the Fermi level can be too high.", "The remaining notes are on the crystal's structure and ground state.", "r²SCAN puts the magnetic metals Cr, Fe and Co too low in energy beside many of their compounds, so one that has been made can seem unstable, most of all where that element is among its competing phases.", "r²SCAN can give a metal moments that are too large, or that the real one lacks, and can choose the wrong order."], "caution": "The crystal's structure or ground state is in some doubt; see the notes after the results.", "values": {"filled_shells": {"Sc 3d": {"electrons_per_atom": 1.9, "centre_eV": -1.68, "lower_mark_eV": -3.9, "upper_mark_eV": -0.4}, "Fe 3d": {"electrons_per_atom": 6.7, "centre_eV": -2.42, "lower_mark_eV": -4.0, "upper_mark_eV": -0.6}, "Ru 4d": {"electrons_per_atom": 7.5, "centre_eV": -2.37, "lower_mark_eV": -4.1, "upper_mark_eV": -0.9}}, "states_at_the_fermi_level_per_eV_per_atom": 0.51, "mean_states_per_eV_per_atom_in_ranges_from_the_fermi_level": {"−1.5 to 0 eV": 1.23, "−0.3 to 0 eV": 0.54, "0 to 0.3 eV": 0.52, "0 to 1.5 eV": 0.72}, "shares_at_the_fermi_level_percent": {"Fe 3d": 38, "Ru 4d": 19, "Sc 3d": 18, "the rest": 25}, "states_at_the_fermi_level_per_eV_per_atom_of_its_element": {"Sc 3d": 0.27, "Fe 3d": 0.38, "Ru 4d": 0.58}}, "structure": {"cell": {"a": 5.009, "c": 12.543}, "sites": [["Sc", "6c", 0, 0, 0.3748], ["Fe", "9d", 0.5, 0, 0.5], ["Ru", "3a", 0, 0, 0]], "relaxed_in": "r²SCAN", "starting_structure": "a calculated one from the Alexandria database"}, "ground_state": {"method": "r²SCAN", "program": "our DFT code", "energy_above_hull_meV_per_atom": 1, "magnetic_order": "ferrimagnetic"}, "notes_on_the_results": {"notes": ["Within 1.5 eV of the Fermi level the density of states, per eV and atom and averaged over about 0.1 eV, is highest (1.85) at −0.65 eV. Within 1.5 eV of the Fermi level it is lowest (0.42) at +0.40 eV.", "The remaining notes are on the crystal's structure and ground state.", "Learned potentials relaxed some other structures of this formula and put them higher, and DFT didn't calculate them, so one may still be lower."]}, "run_times": {"this_property": ["Our DFT code, r²SCAN single point with density of states (6 atoms, 9×9×9 k-mesh, 16×16×16 k-mesh for the density of states, spin-polarised): 31 s on 16 vCPUs (AMD EPYC)."]}}